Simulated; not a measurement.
{"formula": "HfI2Br2", "space_group": "P2/c", "property": "relaxed structure and formation energy", "method": {"name": "r²SCAN+rVV10", "program": "our DFT code", "known_error": "On crystals of molecules or chains in our tests, it missed measured formation enthalpies by 0.07 eV per atom and volumes by 3% on average. Its competing phases and elements may have used any of our builds. Put on one zero, their energies agreed within 0.13 meV per atom in nine of ten, but about one magnetic run in fifty ended in another state."}, "notes": ["The values with spin–orbit coupling rest on a further run, with no atom moved. All the others leave it out. In our tests on six compounds, our DFT code and VASP differed by 0.01 eV per atom on average in the coupling's effect on the formation energy.", "The hull is built from a list of measured and predicted phases of these elements, in the same method. Most of those were relaxed by a learned potential and then loosely by DFT, which in a few left the potential's cell as it was.", "In our tests the cohesive energies of 22 transition metals missed by 0.4 eV per atom on average, and a compound carries its elements' errors in proportion.", "The formation energy is relative to hcp Hf, solid I₂ and solid Br₂.", "Our list of phases has no other structure of this formula, so none was compared.", "The gap of a halide in r²SCAN+rVV10 is typically 25 to 35% too narrow, by our tests.", "With spin–orbit coupling a gap in r²SCAN+rVV10 is usually too narrow, so it needn't be nearer the real one than the gap without."], "structure": {"cell": {"a": 7.054, "b": 7.872, "c": 6.963, "beta": 109.5}, "sites": [["Hf", "2e", 0, 0.1682, 0.25], ["I", "4g", 0.2402, 0.1223, 0.9956], ["Br", "4g", 0.2442, 0.3691, 0.4738]], "relaxed_in": "r²SCAN+rVV10", "before_relaxation": {"source": "a calculated one, made by putting other elements into a structure from the Materials Project or the Crystallography Open Database and relaxing it with the learned potential PET-OMat", "space_group": "P2/c", "cell": {"a": 7.59, "b": 8.773, "c": 7.152, "beta": 107.99}, "sites": [["Hf", "2e", 0, 0.1535, 0.25], ["I", "4g", 0.2226, 0.1065, 0.9953], ["Br", "4g", 0.2242, 0.3366, 0.4584]]}}, "values": {"formation_energy_eV_per_atom": -1.289, "energy_above_hull_meV_per_atom": 8, "cohesive_energy_eV_per_atom": 3.8, "band_gap_eV": 2.61, "gap_is_direct": false, "least_direct_gap_eV": 2.71, "density_g_per_cm3": 5.39, "volume_Å3_per_atom": 36.45, "magnetic_order": "none", "formation_energy_with_spin_orbit_eV_per_atom": -1.279, "band_gap_with_spin_orbit_eV": 2.41, "least_direct_gap_with_spin_orbit_eV": 2.55, "dimensions_of_bonding": 1, "is_polar": false, "nearest_neighbours_Å": {"Hf–Br": 2.47, "Hf–I": 2.85}, "neighbours": {"Hf": "2 Br at 2.47 Å (100° apart) and 4 I (2 at 2.85 and 2 at 3.02 Å) [HfBr₂I₄ octahedron, angles 81 to 100°]", "I": "2 Hf at 2.85 and 3.02 Å (96° apart)", "Br": "1 Hf at 2.47 Å"}, "lowest_mixture_of_other_formulas": [{"formula": "HfBr4", "space_group": "P2/c", "share_of_atoms": 0.5, "formation_energy_eV_per_atom": -1.57, "structure_is_by_analogy": true}, {"formula": "HfI4", "space_group": "C2/c", "share_of_atoms": 0.5, "formation_energy_eV_per_atom": -1.024, "structure_is_from": "the Materials Project"}], "energy_above_that_mixture_meV_per_atom": 8}, "notes_on_the_results": {"notes": ["DFT reaches this structure both by itself and after a learned potential has taken the relaxation's first steps. No distortion of lower symmetry was looked for, except any that an order of spins or orbitals brings, so the crystal may be unstable against one.", "Through its 4 I and 2 Br, Hf shares edges with 2 Hf.", "The strongest bonds, judged by their lengths, form chains, and the shortest contact between those is I–Br at 4.01 Å.", "No moments survive from a start with parallel spins.", "The band gap is indirect, from Γ to a point near k = (0.36, 0.11, −0.53). The least direct gap lies at the zone-boundary point k = (0, 0.5, 0). Here k is in the reciprocal axes of the conventional cell."]}, "run_times": {"relaxation_and_ground_state": ["Our DFT code, r²SCAN+rVV10 single point, 3 runs (10 atoms): from 7 s (16 k-points) to 26 s (24 k-points, spin-polarised) on 4 vCPUs (Intel Xeon), summing to 58 s.", "Our DFT code, r²SCAN+rVV10 relaxation, 2 runs (10 atoms): 17 s (36 k-points, 8 steps) and 20 s (120 k-points, 2 steps) on 16 vCPUs (Intel Xeon).", "Our DFT code, r²SCAN+rVV10 relaxation, 2 runs (10 atoms, 16 k-points): 17 s (5 steps) and 27 s (6 steps) on 4 vCPUs (Intel Xeon).", "Our DFT code, r²SCAN+rVV10 single point with band energies, 2 runs (10 atoms, 36 k-points): 5 s (bands at 34 k-points) and 14 s (bands at 87 k-points) on 16 vCPUs.", "Our DFT code, r²SCAN+rVV10+SOC single point with band energies, 2 runs (10 atoms, 16 k-points): 11 s (bands at 15 k-points) and 18 s (with a search for the band edges over many further k-points) on 16 vCPUs (Intel Xeon).", "Together these used 29 vCPU-minutes."]}}